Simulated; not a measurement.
{"formula": "TaFe4Ag", "space_group": "F-43m", "property": "plasma frequency and Fermi velocity", "method": {"name": "r²SCAN", "program": "The DFT code and BoltzTraP2 26.3.1", "known_error": "In our tests on 28 metals, its plasma frequencies missed the measured ones by 13% in the median and were mostly too high, most of all in the magnets Fe and FeSn, at 1.7 and 2.6 times the measured."}, "notes": ["BoltzTraP2 interpolated the bands from 104 irreducible k-points. The sums over the Fermi surface are at 300 K, without spin–orbit coupling. The plasma frequency is Drude's, unscreened. All electrons are taken to have one mean free path λ, which isn't calculated. Correlations that make electrons heavier are left out.", "These are the figures of the magnetic order that is given, and can change much with that order.", "The remaining notes are on the crystal's structure and ground state.", "r²SCAN puts the magnetic metals Cr, Fe and Co too low in energy beside many of their compounds, so one that has been made can seem unstable, most of all where that element is among its competing phases.", "The magnetic orders were compared without spin–orbit coupling, which is strong on Ta, and can change which is lowest.", "r²SCAN can give a metal moments that are too large, or that the real one lacks, and can choose the wrong order."], "values": {"plasma_frequency_eV": 3.62, "rms_fermi_velocity_1e5_m_per_s": 2.3, "resistivity_times_mean_free_path_1e-16_ohm_m2": 11.3, "spin_polarisation_of_current_percent": 35}, "structure": {"cell": {"a": 6.859}, "sites": [["Ta", "4a", 0, 0, 0], ["Fe", "16e", 0.6262, 0.6262, 0.6262], ["Ag", "4c", 0.25, 0.25, 0.25]], "relaxed_in": "r²SCAN", "starting_structure": "a calculated one from the Alexandria database"}, "ground_state": {"method": "r²SCAN", "program": "dft", "energy_above_hull_meV_per_atom": 164, "magnetic_order": "ferrimagnetic"}, "notes_on_the_results": {"notes": ["The mean plasma frequency is 2.97 eV for the majority spin and 2.07 eV for the minority spin, which add in squares. In these sums the two spins have 0.23 and 1.04 states per eV and atom, with root-mean-square velocities of 4.46 and 1.45 × 10⁵ m/s. With one relaxation time, the current's spin polarisation is 35%, in favour of the majority spin."]}, "run_times": {"this_property": ["r²SCAN single point with band energies, 2 runs (6 atoms, 10×10×10 k-mesh, spin-polarised): 25 s (bands at 45 k-points) and 33 s (bands at 104 k-points) on 4 vCPUs (Intel Xeon).", "r²SCAN single point with band energies (6 atoms, 10×10×10 k-mesh, bands at 320 k-points, spin-polarised): 23 s on 16 vCPUs (Intel Xeon).", "BoltzTraP2, band interpolation and Boltzmann transport, 2 runs (6 atoms, 12 bands): 6 s (45 irreducible k-points) and 8 s (104 irreducible k-points) on 4 vCPUs (AMD EPYC).", "Together these used 11 vCPU-minutes."]}}